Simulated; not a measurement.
{"material": "amorphous Zn₅₄In₄₆ oxide", "family": "amorphous oxide semiconductors", "design": {"base": "Zn", "second": "In", "second_percent": 46, "third": null, "third_percent": 0, "fourth": null, "fourth_percent": 0}, "nominal_atomic_percent": {"In": 20.63, "O": 55.16, "Zn": 24.22}, "method": "One cell of this glass, which learned potentials quenched from the melt and DFT then relaxed. One cell's values scatter about the glass's. Springs kept the hot anions from pairing. So fast a quench leaves more disorder than a real glass has, and the composition may really crystallise or unmix. VASP then calculated the cells in r²SCAN+rVV10 at one k-point, without spin. A cell counts as relaxed if no force is over 0.15 eV/Å. A learned potential proposes how the ions follow a strain or a field, and directions in which it slides are pinned. That can leave one cell's modulus a fifth too high. The moduli are Voigt's averages, an upper bound. Neighbours are counted within 1.32 times the cation's usual distance to its three nearest anions, and their means are over the cations. The mean bond length averages each kind of bond's median. The formation energy is from the elements' crystals and molecules, whose runs had their own cutoff and k-meshes, with no correction. The electrons' responses are plain r²SCAN's. The spectrum is of independent electrons on a finer mesh, with the empty bands raised by HSE06's shift. Tauc's line is fitted where α is 30,000 to 200,000 per cm, and no gap is given where it ends well below the cells' lowest transitions. The index is at 633 nm, from ε∞ in a finite field, with that spectrum's dispersion.", "check_against_measurements": {"summary": "Against measurements on dense films and bulk glasses of oxides and oxynitrides, this method's mean error, and its root-mean-square error in a change, were: density 1% low and 5% (45 cases); Young's modulus 18% low and 21% (29 cases); index 1% high and 3% (34 cases); dielectric constant κ 3% low and 37% (76 cases); Tauc gap 13% low and 23% (31 cases, and 1 with no value). Over amorphous materials of all sorts, they were 1% high and 2% for 50 bond lengths, and 1% high and 13% for 53 coordination numbers. No formation energy or thermal conductivity was compared.", "properties": {"density": {"bar": "met", "least_change_taken_as_resolved": "12%"}, "Young's modulus": {"bar": "missed, with an error in a change of 21% (23% among films), against a bar of 11% and 64% for predicting no change", "least_change_taken_as_resolved": "26%"}, "refractive index": {"bar": "missed, with an error in a change of 4.1% among films, against a bar of 3.5% and 19% for predicting no change", "least_change_taken_as_resolved": "7%"}, "dielectric constant κ": {"bar": "missed, with an error in a change of 37% (45% among films), against a bar of 15% and 90% for predicting no change", "least_change_taken_as_resolved": "57%"}, "mean bond length": {"bar": "missed, with an error in a change of 2.7% among films, against a bar of 2% and 22% for predicting no change", "least_change_taken_as_resolved": "4%"}, "mean coordination number": {"bar": "missed, with an error in a change of 13% (15% among films), against a bar of 10% and 69% for predicting no change", "least_change_taken_as_resolved": "17%"}}}, "atoms_in_the_cell": {"In": 20, "O": 54, "Zn": 24}, "density_g_per_cm3": 6.14, "youngs_modulus_gpa": 96.502, "mean_coordination": 4.773, "mean_bond_length_angstrom": 2.076, "formation_energy_ev_per_atom": -1.634, "bulk_modulus_gpa": 95.51, "shear_modulus_gpa": 36.235, "failures": [], "structure_from_the_learned_potential": {"cubic_cell_side_angstrom": 10.919, "positions_angstrom": {"In": [[7.033, 6.843, 6.653], [2.725, 10.524, 3.764], [0.798, 2.989, 9.817], [2.117, 7.235, 5.463], [8.455, 6.462, 1.469], [6.765, 9.362, 8.703], [4.05, 3.276, 9.317], [5.923, 9.059, 1.291], [6.222, 0.917, 3.518], [1.51, 2.595, 4.856], [6.169, 6.459, 10.275], [9.473, 2.899, 2.122], [3.047, 7.727, 2.251], [0.592, 8.649, 0.716], [7.142, 3.815, 4.661], [3.65, 0.606, 0.839], [4.332, 5.1, 5.114], [9.821, 2.897, 7.133], [10.207, 5.204, 4.557], [6.453, 3.163, 1.091]], "O": [[4.775, 10.248, 10.314], [8.384, 2.869, 0.194], [0.661, 6.653, 4.101], [0.601, 6.865, 7.004], [5.701, 2.314, 10.217], [0.023, 9.502, 7.116], [3.665, 6.736, 3.949], [0.357, 3.572, 3.438], [0.309, 2.798, 0.879], [8.414, 6.028, 10.248], [3.946, 2.112, 7.611], [1.201, 0.56, 5.117], [6.463, 1.942, 5.41], [9.259, 0.978, 6.33], [4.71, 7.278, 0.937], [1.431, 9.076, 2.848], [7.102, 10.424, 2.326], [10.637, 8.658, 9.78], [6.602, 5.218, 1.019], [2.174, 4.448, 9.265], [4.533, 0.267, 4.677], [2.66, 7.442, 9.224], [9.178, 4.982, 2.655], [2.419, 1.358, 2.57], [6.984, 7.529, 2.574], [5.701, 7.429, 8.339], [3.49, 3.168, 4.692], [6.154, 5.06, 6.127], [8.063, 0.089, 8.809], [10.411, 4.247, 8.73], [6.241, 8.318, 5.417], [5.043, 1.811, 1.98], [9.359, 9.439, 4.288], [5.735, 10.604, 7.357], [3.099, 5.767, 6.635], [2.746, 1.794, 10.233], [7.143, 8.407, 10.58], [2.667, 10.231, 8.335], [4.594, 5.269, 9.643], [7.959, 2.891, 8.166], [3.14, 4.425, 1.393], [9.689, 8.283, 1.746], [0.654, 3.812, 6.261], [4.038, 9.737, 2.137], [1.494, 10.535, 0.391], [8.334, 8.082, 7.804], [8.987, 3.852, 5.442], [0.124, 1.362, 8.647], [8.802, 6.839, 5.301], [7.53, 2.561, 2.908], [10.038, 0.805, 2.7], [5.491, 4.469, 3.44], [2.922, 9.168, 5.548], [1.689, 6.896, 0.929]], "Zn": [[1.166, 5.096, 7.667], [9.057, 7.69, 9.569], [2.829, 5.761, 10.712], [9.822, 10.816, 7.993], [3.59, 8.95, 9.677], [0.751, 0.957, 1.652], [1.434, 4.047, 1.952], [1.486, 0.296, 9.493], [8.976, 10.098, 2.364], [7.351, 1.166, 7.008], [8.692, 4.183, 9.624], [7.733, 8.265, 4.224], [10.116, 0.278, 4.76], [4.321, 0.445, 8.501], [10.7, 8.24, 3.56], [7.496, 1.714, 9.683], [4.547, 1.877, 5.864], [1.716, 10.328, 6.645], [9.871, 7.998, 6.466], [5.545, 6.132, 2.441], [3.895, 3.215, 2.718], [4.916, 9.587, 5.819], [4.0, 6.438, 8.158], [0.992, 8.144, 8.432]]}}, "structure_relaxed_by_dft": {"cubic_cell_side_angstrom": 10.855, "positions_angstrom": {"In": [[6.963, 6.868, 6.627], [2.686, 10.438, 3.763], [0.841, 2.972, 9.76], [2.099, 7.201, 5.404], [8.324, 6.407, 1.5], [6.787, 9.373, 8.757], [4.061, 3.238, 9.267], [5.864, 8.976, 1.3], [6.164, 0.933, 3.506], [1.44, 2.571, 4.625], [6.159, 6.409, 10.162], [9.447, 2.941, 2.111], [2.977, 7.64, 2.209], [0.559, 8.569, 0.761], [7.17, 3.896, 4.47], [3.635, 0.538, 0.83], [4.315, 5.031, 5.03], [9.814, 2.796, 7.096], [10.141, 5.176, 4.659], [6.406, 3.108, 1.062]], "O": [[4.855, 10.133, 10.264], [8.367, 2.871, 0.2], [0.657, 6.581, 4.044], [0.587, 6.79, 6.922], [5.693, 2.202, 10.122], [0.058, 9.439, 7.119], [3.642, 6.68, 3.887], [0.355, 3.755, 3.327], [0.358, 2.953, 0.88], [8.403, 5.961, 10.21], [3.912, 2.093, 7.566], [1.168, 0.557, 5.102], [6.358, 2.074, 5.303], [9.134, 0.885, 6.376], [4.568, 7.224, 0.827], [1.394, 8.979, 2.836], [7.038, 10.3, 2.397], [10.636, 8.564, 9.746], [6.512, 5.165, 0.964], [2.216, 4.416, 9.179], [4.482, 0.281, 4.668], [2.644, 7.333, 9.231], [8.878, 4.947, 2.827], [2.39, 1.372, 2.618], [6.817, 7.441, 2.575], [5.562, 7.56, 8.322], [3.409, 3.165, 4.616], [6.15, 5.1, 6.004], [8.244, 10.759, 9.236], [10.379, 4.192, 8.637], [6.2, 8.35, 5.417], [4.987, 1.76, 1.936], [9.279, 9.391, 4.271], [5.884, 10.674, 7.365], [3.075, 5.716, 6.543], [2.761, 1.757, 10.193], [7.136, 8.279, 10.591], [2.785, 10.147, 8.285], [4.691, 5.195, 9.428], [7.934, 2.78, 8.142], [3.154, 4.47, 1.351], [9.576, 8.222, 1.756], [0.656, 3.745, 6.146], [3.981, 9.65, 2.13], [1.486, 10.465, 0.418], [8.275, 8.036, 7.812], [8.932, 3.737, 5.431], [0.201, 1.333, 8.569], [8.739, 6.821, 5.286], [7.507, 2.483, 2.832], [10.022, 0.852, 2.689], [5.432, 4.382, 3.346], [2.91, 9.114, 5.537], [1.506, 6.645, 1.036]], "Zn": [[1.207, 5.01, 7.559], [9.014, 7.662, 9.587], [2.875, 5.749, 10.61], [9.759, 10.701, 8.06], [3.719, 8.812, 9.516], [0.772, 1.081, 1.577], [1.318, 4.615, 1.868], [1.54, 0.232, 9.429], [8.934, 10.11, 2.341], [7.231, 1.326, 6.882], [8.676, 4.143, 9.558], [7.63, 8.261, 4.155], [10.037, 0.251, 4.796], [4.41, 0.491, 8.515], [10.572, 8.153, 3.569], [7.544, 1.608, 9.681], [4.46, 1.932, 5.798], [1.733, 10.314, 6.648], [9.799, 7.983, 6.449], [5.368, 6.026, 2.341], [3.739, 3.138, 2.613], [4.904, 9.619, 5.867], [3.974, 6.382, 8.05], [1.007, 8.03, 8.377]]}}, "run_times": ["melt and quench on the learned potential PET-MAD-S 1.6 (with VASP's single points, to correct its pressure), 6 runs (96 to 98 atoms): 1,902 to 6,936 s each on 16 vCPUs (AMD EPYC, Intel Xeon).", "r²SCAN+rVV10 relaxation in VASP, 6 runs (96 to 98 atoms): 762 to 9,038 s each on 16 vCPUs (AMD EPYC, Intel Xeon).", "r²SCAN response to a field in VASP, 4 runs (96 to 98 atoms): 1,683 to 4,030 s each on 16 vCPUs (AMD EPYC, Intel Xeon).", "r²SCAN+rVV10 force constants in VASP, 4 runs (96 to 98 atoms): 1,392 to 2,152 s each on 16 vCPUs (AMD EPYC, Intel Xeon).", "r²SCAN+rVV10 elastic constants in VASP, 6 runs (96 to 98 atoms): 2,352 to 3,714 s each on 16 vCPUs (AMD EPYC, Intel Xeon).", "HSE06 levels in VASP, 4 runs (96 to 98 atoms): 205 to 642 s each on 16 vCPUs (AMD EPYC, Intel Xeon).", "r²SCAN optical spectrum in VASP, 4 runs (96 to 98 atoms): 1,152 to 2,218 s each on 16 vCPUs (AMD EPYC, Intel Xeon)."]}